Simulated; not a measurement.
{"formula": "Y6Zn5Ge", "space_group": "Cmmm", "property": "plasma frequency and Fermi velocity", "method": {"name": "r²SCAN", "program": "The DFT code and BoltzTraP2 26.3.1", "known_error": "In our tests on 28 metals, its plasma frequencies missed the measured ones by 13% in the median and were mostly too high, most of all in the magnets Fe and FeSn, at 1.7 and 2.6 times the measured."}, "notes": ["BoltzTraP2 interpolated the bands from 847 irreducible k-points. The sums over the Fermi surface are at 300 K, without spin–orbit coupling. The plasma frequency is Drude's, unscreened. All electrons are taken to have one mean free path λ, which isn't calculated. Correlations that make electrons heavier are left out."], "structure": {"cell": {"a": 5.021, "b": 15.191, "c": 7.093}, "sites": [["Y", "4k", 0, 0, 0.2532], ["Y", "8n", 0, 0.3344, 0.2485], ["Zn", "2b", 0.5, 0, 0], ["Zn", "4i", 0, 0.1672, 0], ["Zn", "4j", 0, 0.1783, 0.5], ["Ge", "2c", 0.5, 0, 0.5]], "relaxed_in": "r²SCAN", "starting_structure": "a calculated one from the Alexandria database"}, "values": {"plasma_frequency_eV": 2.66, "rms_fermi_velocity_1e5_m_per_s": 2.71, "resistivity_times_mean_free_path_1e-16_ohm_m2": 21.3, "lowest_plasma_frequency_eV": 2.21, "highest_plasma_frequency_eV": 2.87, "resistivity_times_mean_free_path_along_best_axis_1e-16_ohm_m2": 18.3, "resistivity_times_mean_free_path_along_worst_axis_1e-16_ohm_m2": 30.6}, "ground_state": {"method": "r²SCAN", "program": "dft", "energy_above_hull_meV_per_atom": 45, "magnetic_order": "none"}, "notes_on_the_results": {"notes": ["The plasma frequency is 2.87 eV along c, 2.84 along a and 2.21 along b, with a root mean square of 2.66. On their own k-mesh, these sums have 0.83 states per eV and atom at the Fermi level.", "The resistivity times λ is 18.3 × 10⁻¹⁶ Ω m² along a, 18.6 along c and 30.6 along b, with a harmonic mean of 21.3."]}, "run_times": {"this_property": ["r²SCAN single point with band energies, 7 runs (12 atoms, 162 k-points): from 9 s (bands at 136 k-points) to 35 s (bands at 847 k-points) on 16 vCPUs (AMD EPYC), summing to 2.3 min.", "BoltzTraP2, band interpolation and Boltzmann transport, 4 runs (12 atoms, 8 bands): from 3 s (60 irreducible k-points) to 7 s (847 irreducible k-points) on 4 vCPUs (AMD EPYC), summing to 18 s.", "Together these used 38 vCPU-minutes."]}}